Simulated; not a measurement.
{"formula": "NaI·H2O", "space_group": "Pmma", "property": "effective masses", "method": {"name": "r²SCAN+rVV10 without spin–orbit coupling or phonons, as the bare bands' conductivity masses, averaged over each edge's carriers at 300 K", "program": "The DFT code and BoltzTraP2 26.3.1", "known_error": "In our tests against HSE06 with spin–orbit coupling, r²SCAN's mean masses were 8% off for the electrons of 12 semiconductors and 13% off for the holes of nine, which were mostly too light."}, "notes": ["The layers lie in the ab plane.", "A carrier's mass is the harmonic mean over directions.", "The distance to the next band is the least at one k-point, among the states within 0.1 eV of the edge.", "Spin–orbit coupling on its heavy atoms can change the masses markedly.", "Coordinates of k are in the reciprocal axes of the conventional cell.", "The remaining notes are on the crystal's structure and ground state.", "The gap in r²SCAN+rVV10 is typically 20 to 30% too narrow, by our tests.", "With spin–orbit coupling a gap in r²SCAN+rVV10 is usually too narrow, so it needn't be nearer the real one than the gap without."], "values": {"electron_mass_mₑ": 0.35, "electron_masses_by_direction_mₑ": {"along c": 0.31, "along a": 0.36, "along b": 0.37}, "electron_mass_within_layers_mₑ": 0.37, "electron_density_of_states_mass_mₑ": 0.34, "effective_density_of_conduction_states_at_300_K_per_cm3": 5e+18, "conduction_bottom_at": "Γ", "distance_to_the_next_conduction_band_eV": 0.68, "hole_mass_mₑ": 1.6, "hole_masses_by_direction_mₑ": {"along a": 0.96, "along c": 1.5, "along b": 8.3}, "hole_mass_within_layers_mₑ": 1.7, "hole_density_of_states_mass_mₑ": 2.4, "effective_density_of_valence_states_at_300_K_per_cm3": 9.3e+19, "valence_top_at": "zone-boundary point k = (0, 0.5, 0)", "distance_to_the_next_valence_band_eV": 0.0}, "structure": {"cell": {"a": 7.04, "b": 4.524, "c": 5.749}, "sites": [["Na", "2a", 0, 0, 0], ["O", "2e", 0.25, 0, 0.2717], ["H", "4k", 0.25, 0.1684, 0.3776], ["I", "2f", 0.25, 0.5, 0.7484]], "relaxed_in": "r²SCAN+rVV10", "starting_structure": "a calculated one, made by putting other elements into a structure from the Materials Project or the Crystallography Open Database and relaxing it with the learned potential PET-OMat"}, "ground_state": {"method": "r²SCAN+rVV10", "program": "dft", "energy_above_hull_meV_per_atom": 2, "magnetic_order": "none"}, "run_times": {"this_property": ["r²SCAN+rVV10 single point with band energies (10 atoms, 48 k-points, bands at 60 k-points): 8 s on 4 vCPUs (AMD EPYC).", "r²SCAN+rVV10 single point with band energies, 5 runs (10 atoms, 48 k-points): from 4 s (bands at 136 k-points) to 8 s (bands at 320 k-points) on 16 vCPUs (AMD EPYC), summing to 28 s.", "BoltzTraP2, band interpolation and Boltzmann transport (10 atoms, 5 bands, 695 irreducible k-points): 20 s on 4 vCPUs (AMD EPYC).", "Together these used 9.3 vCPU-minutes."]}}